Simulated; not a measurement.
{"formula": "Y2MgIr3Ge4", "space_group": "P-4m2", "property": "optical response and colour of a metal", "method": {"name": "r²SCAN", "program": "dft", "known_error": "In our tests on 21 metals, its reflectance near 633 nm missed the measured one by 4 percentage points in the median, but by 19 to 28 in copper, TiN and AuAl₂, and in an earlier test by 38 in VN."}, "notes": ["The spectrum is that of independent particles, without local fields or spin–orbit coupling. The free electrons' damping isn't calculated, but taken as 0.1 eV. The transitions between bands are smeared by 0.1 eV, and their lifetimes, which would smooth peaks and dips, are left out.", "A reflectance is a flat surface's at normal incidence, and the colour is that of its mirror reflection in daylight. They and ε are means over polarisations. The film is free-standing and has that mean ε, and the sunlight is AM1.5G. The sphere is far smaller than the wavelength, and a value for a range is a mean over photon energy.", "The lowest plasmon is taken as the first energy at which ε₁ rises through zero with an ε₂ under 2, or under 5 if that zero is sharp. The strongest peak of energy loss can lie far higher. Over 8 eV ε₁ often grazes zero, so the plasmon can be many eV wide, and another zero could have counted. Its energy hasn't been tested against measurement."], "values": {"unscreened_plasma_energy_of_free_electrons_eV": 4.3, "least_unscreened_plasma_energy_over_polarisations_eV": 2.62, "polarisation_of_plasmon_and_onset": "across c", "lowest_plasmon_eV": 17.79, "interband_onset_eV": null, "reflectance_percent": {"450 nm": 39, "550 nm": 43, "633 nm": 53, "650 nm": 54}, "permittivity_at_633_nm": {"ε1": -4.0, "ε2": 12}, "interband_ε2": {"0.5 eV": 69, "0.75 eV": 47, "1 eV": 36, "1.25 eV": 24, "1.5 eV": 18, "2 eV": 12, "3 eV": 9.6, "5 eV": 8.4}, "plasmonic_quality_−ε1/ε2_at_633_nm": 0.33, "colour_CIELAB": {"L*": 73, "a*": 6, "b*": 6, "C*": 9}, "sunlight_absorbed_by_an_opaque_piece_percent": 42, "daylight_through_a_10_nm_film_percent": 40, "width_of_hyperbolic_range_eV": 0.0, "absorption_of_a_small_sphere_in_water_um2_per_um3": {"400 to 700 nm": 22, "700 to 1350 nm": 6.3}, "mean_interband_ε2_from_800_to_2500_nm": 35}, "structure": {"cell": {"a": 4.185, "c": 10.461}, "sites": [["Y", "2g", 0, 0.5, 0.2614], ["Mg", "1a", 0, 0, 0], ["Ir", "1b", 0.5, 0.5, 0], ["Ir", "2g", 0, 0.5, 0.624], ["Ge", "1c", 0.5, 0.5, 0.5], ["Ge", "1d", 0, 0, 0.5], ["Ge", "2g", 0, 0.5, 0.8543]], "relaxed_in": "r²SCAN", "starting_structure": "a calculated one from the Alexandria database"}, "ground_state": {"method": "r²SCAN", "program": "dft", "energy_above_hull_meV_per_atom": 91, "magnetic_order": "none"}, "notes_on_the_results": {"notes": ["The free electrons' plasma energy is 4.30 eV (4.9 across c and 2.6 along c). The plasmon is given for light polarised across c, where the crystal conducts best. That polarisation's ε₁ first rises through zero at 2.20 eV, but with an ε₂ of 8.4 that is too damped to count as a plasmon. The lowest zero that is sharp, or has little loss, is the plasmon at 17.79 eV.", "For light polarised across c, the ε₂ of the transitions between bands is already over 1 at 0.3 eV, the lowest energy that is looked at, so no onset is given. A clear window, in which it stays under 1 just above the plasmon, is looked for only where the plasmon lies under 5 eV.", "At 633 nm, by axis, ε is −2.9 + 9.8i across c and −6.2 + 17i along c. Depending on the polarisation, it reflects 49% across c and 59% along c, a contrast of 10 points.", "The absorption of a small sphere of it in water has no strong, clear peak between 0.5 and 5 eV. The sphere's plasmon needs ε₁ near −3.5 and a small ε₂.", "From 5.22 eV to 6.04 eV, ε₁ is negative for one polarisation and positive for another, and that is the widest of several such stretches. But to count as hyperbolic it has to be larger in size than ε₂ in both, and no such range is 0.05 eV wide. Within that stretch it comes nearest at 5.52 eV, where ε is 2.0 + 7.8i across c and −2.0 + 8.2i along c."]}, "run_times": {"this_property": ["r²SCAN single point with independent-particle optics (10 atoms, 384 k-points, 192-point k-mesh for the optics, 152 bands, k·p interpolation between the k-points): 2.9 min on 4 vCPUs (Intel Xeon)."]}}